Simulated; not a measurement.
{"formula": "Sr5V3O13", "space_group": "P6_3/m", "property": "lattice thermal conductivity", "of": {"temperature_K": 600}, "method": {"name": "the phonons' Boltzmann equation with three-phonon, four-phonon and isotope scattering but none by spins, and wave-like tunnelling between branches, on forces from r²SCAN", "program": "The DFT code, phono3py 4.13 and FourPhonon 1.3, with our own scripts for the force constants", "known_error": "In our tests near 300 K, some in PBEsol, crystals that were too anharmonic for this method or had imaginary modes came out at 0.3 to 4 times the measured value."}, "notes": ["The crystal is taken as perfectly ordered, and any mixing of its elements on one kind of site, as in a solid solution, would usually lower the conductivity, and greatly if their masses differ widely.", "The forces are those of the antiferromagnetic state that was calculated, at 0 K. Heat that the spins carry is left out, and so is their scattering of phonons. That scattering would lower the lattice's part, above all where the spins are disordered. In our test at 300 K, MnF₂, MnO and MnTe, and NiO and Fe₂O₃ with a U, came out at 0.7 to 1.4 times their measured conductivities, but Cr₂O₃ at 3.4 times.", "An element's sites are numbered in the order in which the structure lists them.", "Wavevectors q are in the reciprocal axes of the conventional cell.", "The remaining notes are on the crystal's structure and ground state.", "Where the moments lie on non-metals, the gap in r²SCAN can be far narrower than a hybrid functional's.", "r²SCAN can choose the wrong magnetic order, or give one to a crystal that really has none."], "caution": "Some of these results are doubtful; see the notes after them.", "structure": {"cell": {"a": 10.072, "c": 7.426}, "sites": [["Sr", "4f", "1/3", "2/3", 0.0014], ["Sr", "6h", 0.0097, 0.2561, 0.25], ["V", "6h", 0.3996, 0.3665, 0.25], ["O", "2a", 0, 0, 0.25], ["O", "6h", 0.1625, 0.6787, 0.25], ["O", "6h", 0.5327, 0.1292, 0.25], ["O", "12i", 0.094, 0.3433, 0.5669]], "relaxed_in": "r²SCAN", "starting_structure": "a calculated one from the Alexandria database"}, "values": {"conductivity_W_per_m_K": null}, "ground_state": {"method": "r²SCAN", "program": "dft", "energy_above_hull_meV_per_atom": 20, "magnetic_order": "antiferromagnetic"}, "notes_on_the_results": {"notes": ["The conductivity isn't settled, since at 600 K the calculated widths of its phonons are on average 20.1% of their frequencies, counting none as over 100%, and we trust this perturbation theory only up to 8%. Without four-phonon scattering, whose calculated rates are unsure once they are so high, the mean width would be 9.6%. The fitted force constants give no imaginary phonon.", "The solution itself came to 0.74 W/(m K), as a mean over directions. That and the figures below may be far off, and count as no values. In our tests, crystals that were too anharmonic mostly came out at 0.4 to 0.9 times their measured conductivities, but CuI at 4 times. The force constants were fitted to the forces in 34 randomly displaced supercells, with Born charges found by perturbation theory with PBEsol+U, on the crystal as relaxed in that, with a U of 2.4 eV on V.", "By direction, the solution came to 0.74 W/(m K) in the plane of a and b, and 0.76 along c.", "The heat capacity is 2.46 MJ/(m³ K). In displacements as large as classical thermal motion's, the cubic forces are 21% of the harmonic ones. The strongest bonds set that figure, which says little of a loosely held atom. Over all the modes, most of which carry little heat, the phonons' widths are on average 20.1% of their frequencies, and would be 9.6% without four-phonon scattering. Four-phonon collisions make 44% of the scattering of those that carry the heat.", "Half of the heat is carried by phonons below 53 cm⁻¹, and nine tenths below 375, in a spectrum that reaches 904 and whose widest gap runs from 441 to 800. Half is carried by free paths of over 1.7 nm, in modes that hold 0.43% of the heat capacity. Half is carried by phonons that are faster than 2.5 km/s, and half by those that live longer than 0.65 ps. These medians follow whichever modes still carry the heat, so more scattering can raise them.", "By frequency, in steps of 100 cm⁻¹ from zero, the shares of the heat are 72, 14, 2, 4, 3, 0, 0, 0 and 6%. By branch, counted from the lowest at each wavevector, the first 6 carry 6, 31, 3, 1, 15 and 6%, and the other 120 together 38%.", "These are the 8 modes with the largest shares of the heat on this mesh of 125 wavevectors, each with its number of equivalent wavevectors, its frequency, speed and lifetime, and their joint share: branch 2 at q = (1/5, 0, 0), ×6, 21 cm⁻¹, 2.7 km/s, 7.5 ps, 17.0%; branch 5 at q = (1/5, 0, 0), ×6, 39 cm⁻¹, 5.0 km/s, 1.0 ps, 7.7%; branch 5 at q = (0, 0, 1/5), ×2, 53 cm⁻¹, 5.6 km/s, 1.6 ps, 6.8%; branch 2 at q = (1/5, 0, 1/5), ×12, 34 cm⁻¹, 2.8 km/s, 1.5 ps, 6.8%; branch 6 at q = (1/5, 0, 1/5), ×12, 64 cm⁻¹, 4.2 km/s, 0.43 ps, 4.5%; branch 1 at q = (1/5, 0, 1/5), ×12, 32 cm⁻¹, 2.5 km/s, 0.77 ps, 3.0%; branch 2 at q = (2/5, 0, 0), ×6, 41 cm⁻¹, 2.3 km/s, 2.0 ps, 2.4%; branch 3 at q = (2/5, 0, 1/5), ×12, 53 cm⁻¹, 2.4 km/s, 0.52 ps, 1.4%. The modes nearest Γ also stand for the longer waves that the mesh misses, so their shares, and those of the lowest frequencies, depend on the mesh. The four-phonon rates are sampled at random, so the lifetime and share of a mode that is scattered mostly that way can be far off.", "It would be 28% higher without four-phonon scattering, the same with one isotope of each element, and the same by relaxation times. Tunnelling between modes gives 78% of it, or 0.58 W/(m K), which is left out of the shares of the heat above. Our own correction for the longest sound waves, which phono3py's mesh samples poorly, gives 4% of the conductivity. In grains of 100 nm, whose walls scatter every phonon, it is 0.73 W/(m K), or 99% as much. Of the heat in those grains, tunnelling aside, half is carried below 53 cm⁻¹ and nine tenths below 383, and the lowest three branches carry 38%. With the bulk crystal's tunnelling, the conductivity within such a grain is 0.73 W/(m K) along a, 0.73 along b and 0.75 along c. Tunnelling isn't calculated again for the mean values without four-phonon scattering, with one isotope of each element and in grains, but is held at 0.58 W/(m K).", "By the fitted force constants, the lowest optical mode at Γ is 30 cm⁻¹, with 47% of its kinetic energy on O (32% on O4) and 47% on Sr (39% on Sr1); and the lowest mode of the waves that double the cell, at M, is 38 cm⁻¹, with 58% of its kinetic energy on O (35% on O4 and 14% on O1) and 36% on Sr (20% on Sr1 and 16% on Sr2). Under 40 cm⁻¹ the fit can be off by tens of cm⁻¹, and can hide a weak instability.", "At 600 K its phonons are strongly damped. Heat then also shifts their frequencies, which is left out, and can change the value by a third or more. The widths and the four-phonon share may be too high, and the conductivity too low, since the crystal has stiff bonds, with phonons up to 904 cm⁻¹, and where such bonds swing, as in a molecular ion, this method can overstate four-phonon scattering.", "A separate calculation of its harmonic spectrum, by frozen waves, found no imaginary mode at its own wavevectors."]}, "run_times": {"this_property": ["Drawing of randomly displaced supercells: 3 s on 4 vCPUs (Intel Xeon).", "r²SCAN single point, 36 runs (spin-polarised): from 74 s (168 atoms, 2 k-points) to 3.7 min (126 atoms, 12 k-points) on 16 vCPUs, summing to 83 min.", "r²SCAN single point, 2 runs (210 atoms, 12 k-points, spin-polarised): 7.0 to 10 min each on 32 vCPUs (AMD EPYC).", "PBEsol+U single point (42 atoms, 3×3×3 k-mesh, spin-polarised): 49 s on 4 vCPUs (AMD EPYC).", "PBEsol+U single point, 2 runs (42 atoms, spin-polarised): 38 s (80 k-points) and 44 s (96 k-points) on 16 vCPUs (AMD EPYC).", "PBEsol+U relaxation (42 atoms, 36 k-points, spin-polarised, 6 steps): 52 s on 16 vCPUs (AMD EPYC).", "PBEsol+U single point with band energies, 2 runs (42 atoms, 80 k-points, spin-polarised): 45 s (bands at 7 k-points) and 1.7 min (bands at 47 k-points) on 16 vCPUs (AMD EPYC).", "PBEsol+U DFPT permittivity and Born charges with their ground state (42 atoms, 80 k-points, 96-point k-mesh for the field's response in a reduced basis, spin-polarised): 15 min on 32 vCPUs (AMD EPYC).", "phono3py and FourPhonon, phonon Boltzmann transport with three-phonon scattering and randomly sampled four-phonon processes, after a fit of force constants to given forces (42 atoms, 125 three-phonon q-points): 4.5 min on 16 vCPUs (AMD EPYC).", "Together these used 42 vCPU-hours."]}}